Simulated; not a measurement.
{"material": "amorphous Al₆₇Si₃₃ oxide", "family": "silicate glasses and oxynitrides", "design": {"base": "Al", "second": "Si", "second_percent": 33, "third": null, "third_percent": 0, "fourth": null, "fourth_percent": 0, "nitrogen": 0}, "nominal_atomic_percent": {"Al": 25.14, "O": 62.48, "Si": 12.38}, "method": "One cell of this glass, which learned potentials quenched from the melt and DFT then relaxed. One cell's values scatter about the glass's. Springs kept the hot anions from pairing. So fast a quench leaves more disorder than a real glass has, and the composition may really crystallise or unmix. VASP then calculated the cells in r²SCAN+rVV10 at one k-point, without spin. A cell counts as relaxed if no force is over 0.15 eV/Å. A learned potential proposes how the ions follow a strain or a field, and directions in which it slides are pinned. That can leave one cell's modulus a fifth too high. The moduli are Voigt's averages, an upper bound. Neighbours are counted within 1.32 times the cation's usual distance to its three nearest anions, and their means are over the cations. The mean bond length averages each kind of bond's median. The formation energy is from the elements' crystals and molecules, whose runs had their own cutoff and k-meshes, with no correction. The electrons' responses are plain r²SCAN's. The spectrum is of independent electrons on a finer mesh, with the empty bands raised by HSE06's shift. Tauc's line is fitted where α is 30,000 to 200,000 per cm, and no gap is given where it ends well below the cells' lowest transitions. The index is at 633 nm, from ε∞ in a finite field, with that spectrum's dispersion.", "check_against_measurements": {"summary": "Against measurements on dense films and bulk glasses of oxides and oxynitrides, this method's mean error, and its root-mean-square error in a change, were: density 1% low and 5% (45 cases); Young's modulus 18% low and 21% (29 cases); index 1% high and 3% (34 cases); dielectric constant κ 3% low and 37% (76 cases); Tauc gap 13% low and 23% (31 cases, and 1 with no value). Over amorphous materials of all sorts, they were 1% high and 2% for 50 bond lengths, and 1% high and 13% for 53 coordination numbers. No formation energy or thermal conductivity was compared.", "properties": {"density": {"bar": "met", "least_change_taken_as_resolved": "12%"}, "Young's modulus": {"bar": "missed, with an error in a change of 21% (23% among films), against a bar of 11% and 64% for predicting no change", "least_change_taken_as_resolved": "26%"}, "refractive index": {"bar": "missed, with an error in a change of 4.1% among films, against a bar of 3.5% and 19% for predicting no change", "least_change_taken_as_resolved": "7%"}, "dielectric constant κ": {"bar": "missed, with an error in a change of 37% (45% among films), against a bar of 15% and 90% for predicting no change", "least_change_taken_as_resolved": "45%"}, "Tauc gap": {"bar": "missed, with an error in a change of 23%, against a bar of 9% and 39% for predicting no change", "least_change_taken_as_resolved": "26%"}, "mean bond length": {"bar": "missed, with an error in a change of 2.7% among films, against a bar of 2% and 22% for predicting no change", "least_change_taken_as_resolved": "4%"}, "mean coordination number": {"bar": "missed, with an error in a change of 13% (15% among films), against a bar of 10% and 69% for predicting no change", "least_change_taken_as_resolved": "17%"}}}, "atoms_in_the_cell": {"Al": 24, "O": 60, "Si": 12}, "density_g_per_cm3": 2.851, "youngs_modulus_gpa": 125.743, "mean_coordination": 4.194, "mean_bond_length_angstrom": 1.732, "formation_energy_ev_per_atom": -3.112, "bulk_modulus_gpa": 89.272, "shear_modulus_gpa": 49.691, "failures": [], "structure_from_the_learned_potential": {"cubic_cell_side_angstrom": 10.445, "positions_angstrom": {"Al": [[8.31, 1.163, 10.13], [7.321, 0.018, 3.522], [2.224, 4.542, 1.966], [1.44, 7.765, 1.295], [6.481, 4.737, 6.928], [9.73, 10.075, 6.151], [2.199, 3.655, 4.95], [5.905, 2.703, 0.577], [0.073, 10.118, 3.022], [9.405, 4.625, 6.342], [8.881, 7.208, 6.958], [4.603, 1.173, 8.311], [10.041, 5.062, 3.435], [3.312, 1.398, 2.167], [5.624, 0.015, 0.756], [1.626, 6.28, 6.889], [6.075, 8.218, 3.325], [7.604, 3.148, 4.456], [8.187, 8.526, 9.22], [3.147, 9.138, 7.216], [6.328, 9.333, 6.519], [4.113, 6.501, 2.538], [0.881, 7.813, 9.045], [2.707, 10.169, 10.205]], "O": [[9.516, 4.416, 1.945], [7.461, 7.316, 10.263], [7.808, 1.9, 8.61], [2.571, 0.797, 3.579], [1.813, 8.07, 7.534], [4.652, 7.344, 4.045], [3.47, 10.251, 8.572], [6.999, 1.193, 0.876], [5.47, 7.279, 1.733], [4.906, 6.549, 9.774], [9.679, 7.933, 8.38], [0.445, 10.354, 4.789], [4.707, 8.345, 6.598], [5.355, 5.75, 6.081], [2.065, 2.627, 1.669], [6.469, 9.439, 4.77], [10.016, 6.806, 3.535], [1.618, 2.652, 8.322], [3.777, 3.099, 4.554], [4.02, 2.545, 7.425], [1.408, 4.597, 0.439], [8.221, 0.483, 6.299], [7.373, 3.672, 0.554], [8.028, 5.599, 6.883], [9.033, 4.22, 4.646], [1.374, 0.807, 0.005], [1.117, 8.982, 2.387], [4.859, 2.315, 2.283], [0.246, 0.514, 7.34], [3.397, 4.77, 8.719], [5.078, 1.488, 9.936], [2.882, 10.264, 5.966], [6.254, 4.023, 3.813], [9.461, 4.794, 9.766], [5.949, 0.57, 7.24], [2.495, 6.504, 1.921], [7.755, 1.606, 3.81], [9.71, 2.387, 0.247], [8.885, 9.41, 3.298], [1.127, 6.005, 8.642], [6.003, 4.442, 8.521], [3.941, 4.755, 2.707], [1.479, 2.098, 5.664], [7.074, 3.007, 6.273], [8.727, 9.988, 9.89], [7.422, 8.364, 7.521], [2.021, 8.561, 10.213], [4.789, 4.073, 0.362], [5.609, 9.072, 10.14], [10.414, 1.208, 2.313], [6.195, 9.726, 2.361], [9.24, 8.377, 5.59], [3.788, 0.059, 1.14], [1.317, 4.456, 3.619], [10.38, 6.086, 6.343], [7.472, 7.256, 3.76], [0.229, 6.973, 0.26], [2.856, 6.683, 5.695], [9.871, 3.102, 6.984], [2.162, 4.428, 6.544]], "Si": [[7.353, 1.565, 7.137], [1.946, 0.604, 4.999], [0.444, 5.493, 10.022], [8.918, 7.87, 3.987], [4.836, 4.95, 9.485], [0.606, 2.065, 7.203], [5.908, 7.544, 0.121], [4.807, 3.535, 3.41], [2.869, 3.577, 7.806], [0.693, 1.809, 1.03], [4.414, 6.955, 5.662], [8.915, 3.894, 0.57]]}}, "structure_relaxed_by_dft": {"cubic_cell_side_angstrom": 10.424, "positions_angstrom": {"Al": [[8.297, 1.16, 10.122], [7.309, 0.016, 3.513], [2.23, 4.533, 1.953], [1.432, 7.75, 1.291], [6.461, 4.72, 6.915], [9.717, 10.041, 6.148], [2.189, 3.642, 4.937], [5.885, 2.708, 0.583], [0.067, 10.106, 3.015], [9.386, 4.613, 6.337], [8.857, 7.19, 6.943], [4.593, 1.173, 8.297], [10.026, 5.05, 3.427], [3.311, 1.394, 2.159], [5.615, 0.019, 0.757], [1.614, 6.272, 6.864], [6.064, 8.201, 3.321], [7.601, 3.141, 4.449], [8.178, 8.51, 9.207], [3.143, 9.12, 7.205], [6.309, 9.312, 6.511], [4.104, 6.49, 2.535], [0.881, 7.798, 9.022], [2.7, 10.146, 10.184]], "O": [[9.5, 4.422, 1.932], [7.462, 7.294, 10.25], [7.795, 1.889, 8.604], [2.565, 0.805, 3.569], [1.81, 8.054, 7.513], [4.646, 7.329, 4.038], [3.461, 10.233, 8.557], [6.985, 1.199, 0.88], [5.457, 7.269, 1.726], [4.9, 6.546, 9.74], [9.663, 7.925, 8.355], [0.441, 10.326, 4.78], [4.695, 8.326, 6.589], [5.329, 5.729, 6.073], [2.071, 2.623, 1.661], [6.461, 9.415, 4.764], [10.008, 6.794, 3.511], [1.611, 2.654, 8.316], [3.775, 3.094, 4.56], [4.011, 2.539, 7.405], [1.407, 4.574, 0.429], [8.217, 0.485, 6.287], [7.344, 3.682, 0.558], [8.001, 5.587, 6.862], [9.026, 4.207, 4.639], [1.367, 0.802, 0.004], [1.114, 8.981, 2.368], [4.854, 2.314, 2.282], [0.256, 0.496, 7.339], [3.392, 4.774, 8.692], [5.065, 1.496, 9.921], [2.886, 10.241, 5.952], [6.252, 4.023, 3.815], [9.436, 4.783, 9.726], [5.938, 0.566, 7.228], [2.488, 6.488, 1.908], [7.743, 1.604, 3.796], [9.686, 2.387, 0.243], [8.864, 9.388, 3.283], [1.13, 5.994, 8.616], [5.994, 4.422, 8.511], [3.934, 4.749, 2.715], [1.472, 2.092, 5.658], [7.064, 3.001, 6.263], [8.722, 9.962, 9.902], [7.405, 8.349, 7.515], [2.027, 8.536, 10.191], [4.759, 4.075, 0.372], [5.613, 9.062, 10.111], [10.39, 1.224, 2.317], [6.181, 9.705, 2.354], [9.215, 8.356, 5.576], [3.782, 0.053, 1.136], [1.314, 4.437, 3.604], [10.35, 6.077, 6.329], [7.454, 7.225, 3.754], [0.223, 6.958, 0.255], [2.836, 6.669, 5.664], [9.841, 3.091, 6.98], [2.146, 4.422, 6.526]], "Si": [[7.343, 1.559, 7.128], [1.941, 0.599, 4.989], [0.444, 5.475, 9.992], [8.9, 7.848, 3.974], [4.824, 4.944, 9.466], [0.601, 2.053, 7.198], [5.905, 7.532, 0.12], [4.805, 3.53, 3.415], [2.859, 3.576, 7.786], [0.691, 1.816, 1.025], [4.395, 6.94, 5.648], [8.889, 3.897, 0.562]]}}, "run_times": ["melt and quench on the learned potential PET-MAD-S 1.6, 4 runs (96 to 101 atoms): 2,805 to 3,543 s each on 4 vCPUs (Intel Xeon).", "r²SCAN+rVV10 relaxation in VASP, 6 runs (96 to 104 atoms): 166 to 323 s each on 16 vCPUs (AMD EPYC, Intel Xeon).", "r²SCAN response to a field in VASP, 4 runs (96 to 104 atoms): 669 to 957 s each on 16 vCPUs (AMD EPYC, Intel Xeon).", "r²SCAN+rVV10 force constants in VASP, 4 runs (96 to 104 atoms): 346 to 507 s each on 16 vCPUs (AMD EPYC).", "r²SCAN+rVV10 elastic constants in VASP, 6 runs (96 to 104 atoms): 519 to 802 s each on 16 vCPUs (AMD EPYC, Intel Xeon).", "HSE06 levels in VASP, 4 runs (96 to 104 atoms): 107 to 150 s each on 16 vCPUs (AMD EPYC, Intel Xeon).", "r²SCAN optical spectrum in VASP, 4 runs (96 to 104 atoms): 304 to 625 s each on 16 vCPUs (AMD EPYC, Intel Xeon).", "r²SCAN response to a field in VASP (again, by damped steps, as the Born charges had missed their sum rule) (101 atoms): 939 s on 16 vCPUs (Intel Xeon).", "melt and quench on the learned potential PET-MAD-S 1.6 (with VASP's single points, to correct its pressure), 2 runs (104 atoms): 7,001 to 7,084 s each on 4 vCPUs (AMD EPYC)."]}